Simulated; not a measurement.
{"formula": "CaCu2F8", "space_group": "I422", "property": "effective masses", "method": {"name": "r²SCAN without spin–orbit coupling or phonons, as the bare bands' conductivity masses, averaged over each edge's carriers at 300 K", "program": "The DFT code and BoltzTraP2 26.3.1"}, "notes": ["A carrier's mass is the harmonic mean over directions.", "The distance to the next band is the least at one k-point, among the states within 0.1 eV of the edge.", "Coordinates of k are in the reciprocal axes of the conventional cell.", "The remaining notes are on the crystal's structure and ground state.", "In our tests on oxides and fluorides of Cu or Ag that is beyond divalent, the gap in r²SCAN was typically 45 to 65% narrower than HSE06's, which may itself be too wide."], "caution": "Some of these results are doubtful; see the notes after them.", "structure": {"cell": {"a": 5.329, "c": 10.214}, "sites": [["Ca", "2a", 0, 0, 0], ["Cu", "4d", 0, 0.5, 0.25], ["F", "16k", 0.1606, 0.327, 0.8698]], "relaxed_in": "r²SCAN", "starting_structure": "a calculated one from the Materials Project"}, "values": {"electron_mass_mₑ": 4.2, "electron_masses_by_direction_mₑ": {"in the ab plane": 7.6, "along c": 2.2}, "electron_density_of_states_mass_mₑ": 7.4, "effective_density_of_conduction_states_at_300_K_per_cm3": 5e+20, "conduction_bottom_at": "zone-boundary point k = (0.5, 0.5, 0)", "distance_to_the_next_conduction_band_eV": 0.05, "hole_mass_mₑ": 7.2, "hole_masses_by_direction_mₑ": {"in the ab plane": 5.1, "along c": 36}, "hole_density_of_states_mass_mₑ": 12, "effective_density_of_valence_states_at_300_K_per_cm3": 1e+21, "valence_top_at": "zone-boundary point k = (0, 0, 1)", "distance_to_the_next_valence_band_eV": 0.0}, "ground_state": {"method": "r²SCAN", "program": "dft", "energy_above_hull_meV_per_atom": 75, "magnetic_order": "none"}, "notes_on_the_results": {"notes": ["Two bands meet at the valence top, to within 5 meV.", "The gap of these bands, 1.76 eV, is well under HSE06's with spin–orbit coupling, 3.84, but HSE06 can overstate the gaps of such compounds, so either may be the nearer."], "on_the_method": {"known_error": "We have no test on bands as narrow as its electrons' and holes', whose masses depend strongly on the functional, and whose real carriers often hop as small polarons."}}, "run_times": {"this_property": ["r²SCAN single point with band energies, 2 runs (11 atoms, 75 k-points): 12 s (bands at 46 k-points) and 19 s (bands at 54 k-points) on 4 vCPUs (Intel Xeon).", "r²SCAN single point with band energies, 3 runs (11 atoms, 75 k-points): from 14 s (bands at 252 k-points) to 19 s (bands at 320 k-points) on 16 vCPUs (AMD EPYC), summing to 48 s.", "BoltzTraP2, band interpolation and Boltzmann transport (11 atoms, 8 bands, 312 irreducible k-points): 8 s on 4 vCPUs (AMD EPYC).", "Together these used 15 vCPU-minutes."]}}